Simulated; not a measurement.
{"formula": "VMo2Si", "space_group": "Ama2", "property": "optical response and colour of a metal", "method": {"name": "r²SCAN", "program": "dft", "known_error": "In our tests on 21 metals, its reflectance near 633 nm missed the measured one by 4 percentage points in the median, but by 19 to 28 in copper, TiN and AuAl₂, and in an earlier test by 38 in VN."}, "notes": ["The spectrum is that of independent particles, without local fields or spin–orbit coupling. The free electrons' damping isn't calculated, but taken as 0.1 eV. The transitions between bands are smeared by 0.1 eV, and their lifetimes, which would smooth peaks and dips, are left out.", "A reflectance is a flat surface's at normal incidence, and the colour is that of its mirror reflection in daylight. They and ε are means over polarisations. The film is free-standing and has that mean ε, and the sunlight is AM1.5G. The sphere is far smaller than the wavelength, and a value for a range is a mean over photon energy.", "The lowest plasmon is taken as the first energy at which ε₁ rises through zero with an ε₂ under 2, or under 5 if that zero is sharp. The strongest peak of energy loss can lie far higher. Over 8 eV ε₁ often grazes zero, so the plasmon can be many eV wide, and another zero could have counted. Its energy hasn't been tested against measurement."], "structure": {"cell": {"a": 4.867, "b": 6.769, "c": 6.769}, "sites": [["V", "4b", 0.25, 0.125, 0], ["Mo", "4a", 0, 0, 0.3762], ["Mo", "4b", 0.25, 0.3758, 0.251], ["Si", "4b", 0.25, 0.2558, 0.6257]], "relaxed_in": "r²SCAN", "starting_structure": "a calculated one from the Open Quantum Materials Database"}, "values": {"unscreened_plasma_energy_of_free_electrons_eV": 4.27, "least_unscreened_plasma_energy_over_polarisations_eV": 4.08, "polarisation_of_plasmon_and_onset": "along a", "lowest_plasmon_eV": 21.92, "interband_onset_eV": null, "reflectance_percent": {"450 nm": 59, "550 nm": 60, "633 nm": 62, "650 nm": 61}, "permittivity_at_633_nm": {"ε1": 6.0, "ε2": 38}, "interband_ε2": {"0.5 eV": 56, "0.75 eV": 48, "1 eV": 51, "1.25 eV": 41, "1.5 eV": 39, "2 eV": 37, "3 eV": 27, "5 eV": 10}, "colour_CIELAB": {"L*": 82, "a*": 0, "b*": 2, "C*": 2}, "sunlight_absorbed_by_an_opaque_piece_percent": 38, "daylight_through_a_10_nm_film_percent": 12, "width_of_hyperbolic_range_eV": 0.0, "absorption_of_a_small_sphere_in_water_um2_per_um3": {"400 to 700 nm": 8.3, "700 to 1350 nm": 3.1}, "mean_interband_ε2_from_800_to_2500_nm": 46}, "ground_state": {"method": "r²SCAN", "program": "dft", "energy_above_hull_meV_per_atom": 0, "magnetic_order": "none"}, "notes_on_the_results": {"notes": ["The free electrons' plasma energy is 4.27 eV (4.6 along a, 4.1 along b and 4.1 along c). The plasmon is given for light polarised along a, where the crystal conducts best. That polarisation's ε₁ first rises through zero at 0.74 eV, but with an ε₂ of 47 that is too damped to count as a plasmon. The lowest zero that is sharp, or has little loss, is the plasmon at 21.92 eV.", "For light polarised along a, the ε₂ of the transitions between bands is already over 1 at 0.3 eV, the lowest energy that is looked at, so no onset is given. A clear window, in which it stays under 1 just above the plasmon, is looked for only where the plasmon lies under 5 eV.", "The absorption of a small sphere of it in water has no strong, clear peak between 0.5 and 5 eV, but rises to 50 μm² per μm³ by 5 eV. The sphere's plasmon needs ε₁ near −3.5 and a small ε₂.", "From 2.46 eV to 2.99 eV, ε₁ is negative for one polarisation and positive for another, and that is the widest of several such stretches. But to count as hyperbolic it has to be larger in size than ε₂ in both, and no such range is 0.05 eV wide. Within that stretch it comes nearest at 2.78 eV, where ε is −2.0 + 30i along a, 1.8 + 27i along b and 1.4 + 27i along c."]}, "run_times": {"this_property": ["r²SCAN single point with independent-particle optics (8 atoms, 600 k-points, 150-point k-mesh for the optics, 114 bands, k·p interpolation between the k-points): 98 s on 4 vCPUs (AMD EPYC)."]}}